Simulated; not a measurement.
{"formula": "Cs2KNpO5", "space_group": "Immm", "property": "orbital make-up of the electronic states", "method": {"name": "r²SCAN, with Löwdin's projections of the states", "program": "our DFT code", "known_error": "In our tests on 61 crystals, our DFT code and VASP agreed within 0.05 eV on a centre and 1 point on a share nine times in ten, but another choice of orbitals often changes a share by 10 to 60% of itself, and typically moves a centre by 0.1 eV, or by 0.3 for an early metal's d and 0.7 for a metal's p."}, "notes": ["Our DFT code projects the states on free atoms' orbitals, made orthogonal by Löwdin's method, and our own script averages over energy, so counts and shares are approximate.", "A shell's centre is the mean energy of the middle 80% of its filled states, over all its element's atoms, and its marks are the means around their 10% and 90% points. Its count includes its share of the bonds, so a formally empty shell has one too.", "What a shell has below the lowest energy that is counted, as in the 2s bands of N, O and F, is left out, so its count can be short.", "Energies are from the valence-band top, and states are counted down to −12 eV, or −17 for Cs 5p and K 3p. A shell may have gaps between its marks, so its centre is a mean and needn't be a level. Weight in a distant band can pull a mark far out, and the centre too.", "In reality the 5f states of Np are much changed by spin–orbit coupling and by correlation, which are left out, so their figures are only a rough guide.", "The shares of the highest filled and the lowest empty state are means over any states that are degenerate with them. Those within 0.3 eV can differ, since a flatter band nearby can outweigh that state.", "The rest of the states lies in shells that aren't named, such as most elements' outer s, or in no orbital, as between the atoms. Most metals' empty p shells aren't projected on, so their neighbours' counts and shares take in part of that weight.", "The empty d shell of Cs isn't projected on, so the other atoms' shares take in part of that weight.", "The d shell of Np is wide enough to take in part of the neighbours' states, so its weight in the filled states can be too high.", "These states are calculated without spin–orbit coupling, which would split Cs 5p.", "The remaining notes are on the crystal's structure and ground state.", "Where empty 5f levels set the gap, that in r²SCAN can be far narrower than a hybrid functional's, and we haven't tested it against measurement.", "With spin–orbit coupling a gap in r²SCAN is usually too narrow, so it needn't be nearer the real one than the gap without."], "structure": {"cell": {"a": 4.344, "b": 6.328, "c": 13.8}, "sites": [["Cs", "4i", 0, 0, 0.2759], ["K", "2b", 0, 0.5, 0.5], ["Np", "2d", 0.5, 0, 0.5], ["O", "2c", 0.5, 0.5, 0], ["O", "8l", 0, 0.2831, 0.1003]], "relaxed_in": "r²SCAN", "starting_structure": "a calculated one from the Alexandria database"}, "values": {"filled_shells": {"Cs 5p": {"electrons_per_atom": 5.9, "centre_eV": -7.65, "lower_mark_eV": -8.3, "upper_mark_eV": -6.7}, "K 3p": {"electrons_per_atom": 6.0, "centre_eV": -12.75, "lower_mark_eV": -12.9, "upper_mark_eV": -12.7}, "Np 6d": {"electrons_per_atom": 1.8, "centre_eV": -3.14, "lower_mark_eV": -4.7, "upper_mark_eV": -2.4}, "Np 5f": {"electrons_per_atom": 3.5, "centre_eV": -2.03, "lower_mark_eV": -2.7, "upper_mark_eV": -0.6}, "O 2p": {"electrons_per_atom": 4.7, "centre_eV": -2.0, "lower_mark_eV": -3.4, "upper_mark_eV": -0.4}}, "shares_within_0.3_eV_of_the_valence_band_top_percent": {"O 2p": 80, "Np 5f": 10, "the rest": 10}, "shares_within_0.3_eV_of_the_conduction_band_bottom_percent": {"Np 5f": 100}, "shares_of_the_highest_filled_state_percent": {"O 2p": 79, "Np 5f": 10, "the rest": 11}, "shares_of_the_lowest_empty_state_percent": {"Np 5f": 99, "the rest": 1}}, "ground_state": {"method": "r²SCAN", "program": "our DFT code", "energy_above_hull_meV_per_atom": 29, "magnetic_order": "none"}, "notes_on_the_results": {"notes": ["The highest energy at which Cs 5p holds most of the states is −6.99 eV, and the next band begins 3.10 eV above that. The highest energy at which K 3p holds most of the states is −12.64 eV, and the next band begins 4.10 eV above that."]}, "run_times": {"this_property": ["Our DFT code, r²SCAN single point with density of states (9 atoms, 6×6×6 k-mesh, 14×14×14 k-mesh for the density of states): 40 s on 16 vCPUs (Intel Xeon)."]}}